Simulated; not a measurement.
{"formula": "SrZn4Ga3", "space_group": "P4/mmm", "property": "optical response and colour of a metal", "method": {"name": "r²SCAN", "program": "dft", "known_error": "In our tests on 21 metals, its reflectance near 633 nm missed the measured one by 4 percentage points in the median, but by 19 to 28 in copper, TiN and AuAl₂, and in an earlier test by 38 in VN."}, "notes": ["The spectrum is that of independent particles, without local fields or spin–orbit coupling. The free electrons' damping isn't calculated, but taken as 0.1 eV. The transitions between bands are smeared by 0.1 eV, and their lifetimes, which would smooth peaks and dips, are left out.", "A reflectance is a flat surface's at normal incidence, and the colour is that of its mirror reflection in daylight. They and ε are means over polarisations. The film is free-standing and has that mean ε, and the sunlight is AM1.5G. The sphere is far smaller than the wavelength, and a value for a range is a mean over photon energy. The dip is the lowest clear local minimum from 390 to 750 nm, and its place is only rough.", "The lowest plasmon is taken as the first energy at which ε₁ rises through zero with an ε₂ under 2, or under 5 if that zero is sharp. The strongest peak of energy loss can lie far higher. Over 8 eV ε₁ often grazes zero, so the plasmon can be many eV wide, and another zero could have counted. Its energy hasn't been tested against measurement."], "values": {"unscreened_plasma_energy_of_free_electrons_eV": 5.88, "least_unscreened_plasma_energy_over_polarisations_eV": 4.91, "polarisation_of_plasmon_and_onset": "across c", "lowest_plasmon_eV": 12.46, "interband_onset_eV": null, "reflectance_percent": {"450 nm": 53, "550 nm": 52, "633 nm": 54, "650 nm": 55}, "permittivity_at_633_nm": {"ε1": -0.29, "ε2": 15}, "dip_in_reflectance": {"wavelength_nm": 580, "reflectance_percent": 50}, "interband_ε2": {"0.5 eV": 67, "0.75 eV": 46, "1 eV": 30, "1.25 eV": 21, "1.5 eV": 16, "2 eV": 15, "3 eV": 21, "5 eV": 4.8}, "plasmonic_quality_−ε1/ε2_at_633_nm": 0.02, "colour_CIELAB": {"L*": 77, "a*": 0, "b*": -1, "C*": 1}, "sunlight_absorbed_by_an_opaque_piece_percent": 35, "daylight_through_a_10_nm_film_percent": 24, "width_of_hyperbolic_range_eV": 0.0, "absorption_of_a_small_sphere_in_water_um2_per_um3": {"400 to 700 nm": 15, "700 to 1350 nm": 5.6}, "mean_interband_ε2_from_800_to_2500_nm": 33}, "structure": {"cell": {"a": 4.33, "c": 8.091}, "sites": [["Sr", "1a", 0, 0, 0], ["Zn", "4i", 0, 0.5, 0.3262], ["Ga", "1b", 0, 0, 0.5], ["Ga", "2h", 0.5, 0.5, 0.1551]], "relaxed_in": "r²SCAN", "starting_structure": "a calculated one from the Alexandria database"}, "ground_state": {"method": "r²SCAN", "program": "dft", "energy_above_hull_meV_per_atom": 68, "magnetic_order": "none"}, "notes_on_the_results": {"notes": ["The free electrons' plasma energy is 5.88 eV (6.3 across c and 4.9 along c). The plasmon is given for light polarised across c, where the crystal conducts best. That polarisation's ε₁ first rises through zero at 1.83 eV, but with an ε₂ of 16 that is too damped to count as a plasmon. The lowest zero that is sharp, or has little loss, is the plasmon at 12.46 eV.", "Up to 8 eV, the mean ε₂ of the transitions between bands has local peaks of 21 at 2.2 eV and 21 at 3.0 eV. For light polarised across c, the ε₂ of the transitions between bands is already over 1 at 0.3 eV, the lowest energy that is looked at, so no onset is given. A clear window, in which it stays under 1 just above the plasmon, is looked for only where the plasmon lies under 5 eV.", "At 633 nm, by axis, ε is 2.5 + 19i across c and −6.0 + 7.3i along c. Depending on the polarisation, it reflects 51% across c and 60% along c, a contrast of 9 points.", "Between 0.5 and 5 eV, a small sphere of it in water absorbs with its most prominent peak at 2.05 eV, where its cross-section for each volume is 17 μm² per μm³ and ε is −3.0 + 6.4i for the polarisation that absorbs most. By 5 eV that cross-section has risen further, to 82. The sphere's plasmon needs ε₁ near −3.5 and a small ε₂.", "From 2.16 eV to 3.05 eV, ε₁ is negative for one polarisation and positive for another, and that is the widest of several such stretches. But to count as hyperbolic it has to be larger in size than ε₂ in both, and no such range is 0.05 eV wide. Within that stretch it comes nearest at 2.40 eV, where ε is −9.5 + 19i across c and 7.9 + 8.9i along c."]}, "run_times": {"this_property": ["r²SCAN single point with independent-particle optics (8 atoms, 384 k-points, 192-point k-mesh for the optics, 100 bands, k·p interpolation between the k-points): 52 s on 4 vCPUs (AMD EPYC)."]}}